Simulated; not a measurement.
{"series": "Au adatoms on metals' bcc (100) faces", "what_changes": "the substrate's metal", "about": "These values are gathered from the members' own records, and the series may have further members that aren't given here. A pair of members is compared in the methods that have both. The methods disagree on it if two put it in opposite orders, each by more than any stated margin, and it's otherwise too close to tell if one is within that margin. Signs are counted likewise. A percentage is null where the mean size is within the margin. Agreement between methods doesn't show that they're right.", "quantities": [{"quantity": "barrier for hopping, in the easiest direction, in eV", "methods_and_checks": ["Plane-wave PAW in the DFT code. Sites and paths were searched on a learned potential that was corrected to each member's first method, and were converged in every semilocal one, while any hybrid's values are single points. A barrier for hopping is the highest saddle on the lowest route that was found from the adatom's lowest site to a copy of it, less that site's energy. On flat faces, mostly of metals, r²SCAN+rVV10's barriers have a median error of 26% against 87 measurements, which misses our mark of 20%."], "members": [{"member": "Fe(100)", "RPBE": 0.45, "r²SCAN+rVV10": 0.608}, {"member": "Nb(100)", "r²SCAN+rVV10": 0.636, "PBEsol": 0.658, "RPBE": 0.442}, {"member": "Mo(100)", "note": "Its own record lists a doubt.", "PBEsol": 0.528, "r²SCAN+rVV10": 0.515, "RPBE": 0.327}, {"member": "Ta(100)", "r²SCAN+rVV10": 0.612, "PBEsol": 0.637, "RPBE": 0.405}, {"member": "W(100)", "note": "Its own record lists a doubt.", "r²SCAN+rVV10": 0.449, "PBEsol": 0.514, "RPBE": 0.25}], "agreement": {"margin": 0.02, "r²SCAN+rVV10 against RPBE": {"on_each_member's_sign": {"agree": 5, "disagree": 0}, "on_each_pair's_order": {"agree": 8, "disagree": 0, "too_close_to_tell": 2}, "mean_difference": 0.189, "mean_absolute_difference_as_percent_of_the_mean_size": 50.5, "mean_absolute_difference_in_changes_between_members_as_percent_of_their_mean_size": 21.2}, "PBEsol against RPBE": {"on_each_member's_sign": {"agree": 4, "disagree": 0}, "on_each_pair's_order": {"agree": 5, "disagree": 0, "too_close_to_tell": 1}, "mean_difference": 0.228, "mean_absolute_difference_as_percent_of_the_mean_size": 64.1, "mean_absolute_difference_in_changes_between_members_as_percent_of_their_mean_size": 31.3}}}, {"quantity": "barrier for exchange with a surface atom, in eV", "methods_and_checks": ["Plane-wave PAW in the DFT code. Sites and paths were searched on a learned potential that was corrected to each member's first method, and were converged in every semilocal one, while any hybrid's values are single points. In an exchange the adatom takes a surface atom's place, and that atom becomes the adatom. On flat faces, mostly of metals, r²SCAN+rVV10's barriers have a median error of 26% against 87 measurements, which misses our mark of 20%."], "members": [{"member": "Fe(100)", "RPBE": 0.832, "r²SCAN+rVV10": 0.991}, {"member": "Nb(100)", "r²SCAN+rVV10": 1.177, "PBEsol": 1.077}, {"member": "Mo(100)", "note": "Its own record lists a doubt.", "PBEsol": 0.96, "r²SCAN+rVV10": 1.216}], "agreement": {"margin": 0.02, "PBEsol against r²SCAN+rVV10": {"on_each_member's_sign": {"agree": 2, "disagree": 0}, "on_each_pair's_order": {"agree": 0, "disagree": 1}, "mean_difference": -0.178, "mean_absolute_difference_as_percent_of_the_mean_size": 14.9, "mean_absolute_difference_in_changes_between_members_as_percent_of_their_mean_size": 400.0}}}, {"quantity": "adsorption energy, in eV", "methods_and_checks": ["Plane-wave PAW in the DFT code. Sites and paths were searched on a learned potential that was corrected to each member's first method, and were converged in every semilocal one, while any hybrid's values are single points. An adsorption energy is from the clean slab and the free atom, and is negative where the atom binds. Against 26 measured adsorption energies of metal atoms, nearly all on metals, r²SCAN+rVV10's median error is 26% (0.53 eV; always guessing the measured median gives 15%), and it binds too strongly in 21. That misses our mark of 10%."], "members": [{"member": "Fe(100)", "RPBE": -3.102, "r²SCAN+rVV10": -4.096}, {"member": "Nb(100)", "r²SCAN+rVV10": -4.698, "PBEsol": -4.63, "RPBE": -3.641}, {"member": "Mo(100)", "note": "Its own record lists a doubt.", "PBEsol": -4.444, "r²SCAN+rVV10": -4.529, "RPBE": -3.45}, {"member": "Ta(100)", "r²SCAN+rVV10": -4.775, "PBEsol": -4.688, "RPBE": -3.686}, {"member": "W(100)", "note": "Its own record lists a doubt.", "r²SCAN+rVV10": -4.653, "PBEsol": -4.567, "RPBE": -3.531}], "agreement": {"margin": 0.02, "all methods": {"on_each_member's_sign": {"agree": 5, "disagree": 0}, "on_each_pair's_order": {"agree": 10, "disagree": 0}}, "r²SCAN+rVV10 against RPBE": {"on_each_member's_sign": {"agree": 5, "disagree": 0}, "on_each_pair's_order": {"agree": 10, "disagree": 0}, "mean_difference": -1.07, "mean_absolute_difference_as_percent_of_the_mean_size": 30.7, "mean_absolute_difference_in_changes_between_members_as_percent_of_their_mean_size": 21.2}, "PBEsol against RPBE": {"on_each_member's_sign": {"agree": 4, "disagree": 0}, "on_each_pair's_order": {"agree": 6, "disagree": 0}, "mean_difference": -1.01, "mean_absolute_difference_as_percent_of_the_mean_size": 28.1, "mean_absolute_difference_in_changes_between_members_as_percent_of_their_mean_size": 18.2}}}, {"quantity": "barrier for hopping, in any other direction, in eV", "methods_and_checks": ["Plane-wave PAW in the DFT code. Sites and paths were searched on a learned potential that was corrected to each member's first method, and were converged in every semilocal one, while any hybrid's values are single points. A barrier for hopping is the highest saddle on the lowest route that was found from the adatom's lowest site to a copy of it, less that site's energy. On flat faces, mostly of metals, r²SCAN+rVV10's barriers have a median error of 26% against 87 measurements, which misses our mark of 20%."], "members": [{"member": "Mo(100)", "note": "Its own record lists a doubt.", "PBEsol": 0.574, "r²SCAN+rVV10": 0.528, "RPBE": 0.387}, {"member": "W(100)", "note": "Its own record lists a doubt.", "r²SCAN+rVV10": 0.493, "PBEsol": 0.553, "RPBE": 0.385}], "agreement": {"margin": 0.02, "all methods": {"on_each_member's_sign": {"agree": 2, "disagree": 0}, "on_each_pair's_order": {"agree": 0, "disagree": 0, "too_close_to_tell": 1}}, "r²SCAN+rVV10 against PBEsol": {"on_each_member's_sign": {"agree": 2, "disagree": 0}, "on_each_pair's_order": {"agree": 1, "disagree": 0}, "mean_difference": -0.053, "mean_absolute_difference_as_percent_of_the_mean_size": 9.4, "mean_absolute_difference_in_changes_between_members_as_percent_of_their_mean_size": 66.7}, "RPBE against PBEsol": {"on_each_member's_sign": {"agree": 2, "disagree": 0}, "on_each_pair's_order": {"agree": 0, "disagree": 0, "too_close_to_tell": 1}, "mean_difference": -0.177, "mean_absolute_difference_as_percent_of_the_mean_size": 31.5, "mean_absolute_difference_in_changes_between_members_as_percent_of_their_mean_size": 90.5}}}]}